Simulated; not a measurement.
{"formula": "V3Co2Pt2", "space_group": "Cmmm", "property": "Bader charges", "method": {"name": "r²SCAN, with Bader's analysis of the density", "program": "our DFT code", "known_error": "In our tests on over 100 crystals, our DFT code's and VASP's mean charges of an element differed by 0.01 e in the median, and by about 0.3 e at most, in perchlorates, where our DFT code's match a calculation with all the electrons."}, "notes": ["Sites are numbered by element in the order of the structure's list, and are given only where an element's atoms differ by 0.05 e or more.", "A Bader charge is not an oxidation state: in a salt it's usually smaller, and in an alloy it also counts how the atoms share the space.", "Our own script averages the atoms' charges, and gives any maximum of the density on a bond between two like atoms of a non-metal or metalloid to those atoms.", "Electrons between the atoms, as in an electride, count as an atom's unless the density has a maximum there.", "The values leave out spin–orbit coupling.", "The remaining notes are on the crystal's structure and ground state.", "r²SCAN puts the magnetic metals Cr, Fe and Co too low in energy beside many of their compounds, so one that has been made can seem unstable, most of all where that element is among its competing phases.", "r²SCAN can give a metal moments that are too large, or that the real one lacks, and can choose the wrong order."], "caution": "The crystal's structure or ground state is in some doubt; see the notes after the results.", "structure": {"cell": {"a": 3.793, "b": 18.151, "c": 2.7}, "sites": [["V", "2a", 0, 0, 0], ["V", "4i", 0, 0.1611, 0], ["Co", "4j", 0, 0.285, 0.5], ["Pt", "4j", 0, 0.4242, 0.5]], "relaxed_in": "r²SCAN", "starting_structure": "a calculated one from the Alexandria database"}, "values": {"mean_charges_e": {"V": 1.12, "Co": -0.46, "Pt": -1.22}, "charges_of_unlike_sites_e": {"V1": 1.18, "V2": 1.09}, "mean_basin_volumes_Å3": {"V": 9.9, "Co": 12.3, "Pt": 19.3}}, "ground_state": {"method": "r²SCAN", "program": "our DFT code", "energy_above_hull_meV_per_atom": 129, "magnetic_order": "ferrimagnetic", "kind_of_order_is_decided_in_this_method": false}, "notes_on_the_results": {"notes": ["The remaining notes are on the crystal's structure and ground state.", "The magnetic order is undecided, since the lowest states are too close to rank with confidence."]}, "run_times": {"this_property": ["Our DFT code, r²SCAN single point with Bader charges (7 atoms, 960 k-points, spin-polarised): 57 s on 16 vCPUs (Intel Xeon)."]}}